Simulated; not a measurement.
{"formula": "Tl2Zr(PO4)2", "space_group": "P-3", "property": "refractive index and optical absorption", "method": {"name": "r²SCAN by independent particles, moved to HSE06's gap, without excitons, local fields, phonons or spin–orbit coupling", "program": "dft", "known_error": "In our tests on 54 crystals with direct gaps over 1.2 eV, it missed the refractive index measured below the gap by 3% on average, while Abbe numbers were about a quarter too high, and absorption near the edge was often only half the measured."}, "notes": ["If p, d or f levels of Tl form a band edge, spin–orbit coupling mixes them, which can shrink the spread between polarisations.", "The onsets share the error of HSE06's gap. In our tests on 56 compounds of Tl, Pb or Bi, HSE06 without spin–orbit coupling missed the measured gap by 0.5 eV on average, and was usually too wide.", "The remaining notes are on the crystal's structure and ground state.", "The gap in r²SCAN is typically 20 to 30% too narrow, by our tests.", "With spin–orbit coupling a gap in r²SCAN is usually too narrow, so it needn't be nearer the real one than the gap without."], "caution": "Some of these results are doubtful; see the notes after them.", "structure": {"cell": {"a": 5.23, "c": 9.323}, "sites": [["Tl", "2d", "1/3", "2/3", 0.3549], ["Zr", "1a", 0, 0, 0], ["P", "2d", "1/3", "2/3", 0.8133], ["O", "2d", "1/3", "2/3", 0.6503], ["O", "6g", 0.097, 0.3613, 0.8702]], "relaxed_in": "r²SCAN", "starting_structure": "a calculated one, made by putting other elements into a structure from the Materials Project or the Crystallography Open Database and relaxing it with the learned potential PET-OMat"}, "values": {"refractive_index_at_long_wavelengths": 1.8, "electronic_permittivity": 3.25, "refractive_index_at_589_nm": 1.84, "refractive_index_at_589_nm_by_polarisation": {"across c": 1.84, "along c": 1.82}, "birefringence_at_long_wavelengths": 0.017, "birefringence_at_589_nm": 0.021, "abbe_number": 33, "onset_of_direct_absorption_at_1_per_μm_eV": 5.3, "onset_above_band_gap_eV": 0.04, "onset_of_direct_absorption_at_10_per_μm_eV": 5.48, "direct_absorption_at_589_nm_per_μm": 0, "efficiency_of_an_ideal_solar_cell_0.5_μm_thick_by_direct_absorption_percent": 0.0}, "ground_state": {"method": "r²SCAN", "program": "dft", "energy_above_hull_meV_per_atom": 16, "magnetic_order": "none"}, "notes_on_the_results": {"notes": ["Every transition is moved up by 0.85 eV, which makes the least direct gap 5.30 eV, as in HSE06. The band gap in HSE06 is 5.25 eV, and without phonons nothing is absorbed between the two.", "The transition across r²SCAN's least direct gap, at M, is allowed: its Kane energy 2|p|²/m is 1.53 eV, as a mean over polarisations (2.2 across c and 0.12 along c).", "Some polarisation reaches 1 per μm at 5.30 eV, and at 5.48 eV all of them do, a spread of 0.19 eV. By axis, it is first reached at 5.30 eV across c and 5.48 eV along c.", "Up to 12 eV, the mean ε₂, smoothed by 0.1 eV, has peaks of 1.3 at 5.7 eV, 5.3 at 6.8 eV, 4.1 at 8.4 eV and 3.0 at 11.5 eV.", "Spin–orbit coupling, which is left out, narrows the least direct gap by 0.18 eV, and may move the onsets by as much."]}, "run_times": {"this_property": ["HSE06 single point with band energies (13 atoms, 32 k-points, bands at 2 k-points): 23 s on 16 vCPUs (Intel Xeon).", "r²SCAN single point with independent-particle optics (13 atoms, 75 k-points, 98 bands, k·p interpolation between the k-points): 31 s on 4 vCPUs (AMD EPYC).", "r²SCAN single point with independent-particle optics (13 atoms, 75 k-points, 1 k-point for the optics, 30 empty bands): 10 s on 4 vCPUs (AMD EPYC).", "Together these used 8.9 vCPU-minutes."]}}